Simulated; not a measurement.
{"formula": "C18H24N6NiS4", "space_group": "C2", "property": "spin–orbit splittings at the band edges", "method": {"name": "r²SCAN with spin–orbit coupling", "program": "dft", "known_error": "In our tests on 11 semiconductors with no atom heavier than tellurium, r²SCAN's split-off energies were typically 5% under the measured ones (in Carrier and Wei, arXiv:cond-mat/0403409), while its gaps are usually too narrow, and its spin splittings have had only one test against measurement (Sakano et al., arXiv:1205.3005)."}, "notes": ["The bands, and so the gap, were made self-consistent with spin–orbit coupling, with no atom moved."], "caution": "The crystal's structure or ground state is in some doubt; see the notes after the results.", "values": {"r²SCAN_gap_without_the_coupling_eV": 1.56, "r²SCAN_gap_with_the_coupling_eV": 1.56, "valence_top_at": "Γ", "conduction_bottom_at": "Γ", "valence_spin_splitting_meV": 1, "valence_spin_splitting_coefficient_α_eV_Å": "under 0.05", "conduction_spin_splitting_meV": 0, "conduction_spin_splitting_coefficient_α_eV_Å": "under 0.05"}, "structure": {"cell": {"a": 16.006, "b": 4.948, "c": 14.623, "beta": 114.02}, "sites": [["N", "4c", 0.0633, 0, 0.1406], ["N", "4c", 0.1324, 0.8157, 0.1791], ["N", "4c", 0.239, 0.5794, 0.1459], ["H", "4c", 0.0015, 0.5325, 0.7884], ["H", "4c", 0.007, 0.3672, 0.3609], ["H", "4c", 0.0463, 0.392, 0.9093], ["H", "4c", 0.0908, 0.293, 0.8215], ["H", "4c", 0.0922, 0.1846, 0.5429], ["H", "4c", 0.0967, 0.8323, 0.7484], ["H", "4c", 0.1363, 0.6432, 0.6714], ["H", "4c", 0.1838, 0.5875, 0.8023], ["H", "4c", 0.2038, 0.1082, 0.699], ["H", "4c", 0.2096, 0.7987, 0.5509], ["H", "4c", 0.2116, 0.359, 0.2524], ["H", "4c", 0.24, 0.0061, 0.9059], ["Ni", "2a", 0, 0.0078, 0], ["C", "4c", 0.0285, 0.3475, 0.8307], ["C", "4c", 0.0417, 0.1302, 0.206], ["C", "4c", 0.0571, 0.2063, 0.3812], ["C", "4c", 0.0824, 0.0774, 0.3119], ["C", "4c", 0.1034, 0.1092, 0.4793], ["C", "4c", 0.1572, 0.7415, 0.7442], ["C", "4c", 0.1644, 0.9077, 0.4853], ["C", "4c", 0.1693, 0.7552, 0.1161], ["C", "4c", 0.2297, 0.9508, 0.7563], ["S", "4c", 0.1332, 0.9083, 0.9989], ["S", "4c", 0.1656, 0.8351, 0.3716]], "relaxed_in": "r²SCAN+rVV10", "starting_structure": "a measured one from the Crystallography Open Database"}, "ground_state": {"method": "r²SCAN+rVV10", "program": "dft", "energy_above_hull_meV_per_atom": 217, "magnetic_order": "none"}, "notes_on_the_results": {"notes": ["Without the coupling, neither edge is a threefold level that lies clear of the other bands, so no split-off energy is given.", "Spins at the valence edge: the band's two branches lie 1.1 meV apart. The edge lies 0.078 Å⁻¹ from Γ, where time reversal makes them meet, and under 1 meV higher than the band there. Near Γ they have no splitting that is linear in k, or one with a coefficient under 0.05 eV Å. The fit gives about 0.013, which is too small to be resolved here.", "Spins at the conduction edge: the band's two branches lie within 1 meV of each other. Near Γ they have no splitting that is linear in k, or one with a coefficient under 0.05 eV Å. The fit gives about 0.006, which is too small to be resolved here.", "The remaining notes are on the crystal's structure and ground state.", "In our tests on crystals of molecules, so narrow a gap in r²SCAN+rVV10 was typically 40 to 50% narrower than HSE06's."]}, "run_times": {"this_property": ["r²SCAN single point, 2 runs (53 atoms): 11 s (25 k-points) and 22 s (108 k-points) on 16 vCPUs (AMD EPYC).", "r²SCAN single point with band energies, 2 runs (53 atoms, 25 k-points): 21 s (bands at 39 k-points) and 28 s (bands at 63 k-points) on 16 vCPUs (AMD EPYC).", "r²SCAN+SOC single point with band energies (53 atoms, 25 k-points, with a search for the band edges over many further k-points): 93 s on 16 vCPUs (AMD EPYC).", "Together these used 47 vCPU-minutes."]}}